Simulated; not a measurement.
{"formula": "RbPbRhCl6", "space_group": "P312", "property": "band gap", "method": {"name": "HSE06, without phonons or spin–orbit coupling, but for the values that name the coupling", "program": "dft", "known_error": "In our tests on 13 compounds of Ru, Rh or Os without moments, to which it gave under 2.3 eV, HSE06's gap was always wider than the measured one, by 0.35 eV on average."}, "notes": ["If this gap lies between the filled and the empty d levels of Rh, excitations within that shell can absorb light far below it.", "The change that spin–orbit coupling makes to the gap is from HSE06 made self-consistent with it.", "In our tests on five halides of Tl or Pb, HSE06's gap with the coupling was 0.4 to 1.0 eV narrower than the measured one."], "values": {"band_gap_eV": 2.91, "gap_type": "indirect", "valence_top_at": "A", "conduction_bottom_at": "L", "least_direct_gap_eV": 3.03, "least_direct_gap_at": "L", "band_gap_with_spin_orbit_eV": 2.87, "least_direct_gap_with_spin_orbit_eV": 2.99}, "structure": {"cell": {"a": 6.936, "c": 6.703}, "sites": [["Rb", "1a", 0, 0, 0], ["Pb", "1d", "1/3", "2/3", 0.5], ["Rh", "1f", "2/3", "1/3", 0.5], ["Cl", "6l", 0.395, 0.0575, 0.7081]], "relaxed_in": "r²SCAN+rVV10", "starting_structure": "a calculated one from the Alexandria database"}, "ground_state": {"method": "r²SCAN+rVV10", "program": "dft", "energy_above_hull_meV_per_atom": 88, "band_gap_eV": 1.78, "band_gap_with_spin_orbit_eV": 1.75, "magnetic_order": "none"}, "run_times": {"this_property": ["HSE06 single point with band energies, 2 runs (9 atoms): 11 s (3×3×3 k-mesh, bands at 2 k-points) and 61 s (4×4×4 k-mesh, bands at 4 k-points) on 16 vCPUs.", "HSE06+SOC single point with band energies (9 atoms, 3×3×3 k-mesh, bands at 2 k-points): 79 s on 16 vCPUs (AMD EPYC).", "Together these used 40 vCPU-minutes."]}}